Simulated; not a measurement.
{"formula": "C4H7NO6P2S2", "space_group": "P-1", "property": "Bader charges", "method": {"name": "r²SCAN+rVV10, with Bader's analysis of the density", "program": "our DFT code", "known_error": "In our tests on over 100 crystals, our DFT code's and VASP's mean charges of an element differed by 0.01 e in the median, and by about 0.3 e at most, in perchlorates, where our DFT code's match a calculation with all the electrons."}, "notes": ["Sites are numbered by element in the order of the structure's list, and are given only where an element's atoms differ by 0.05 e or more.", "A Bader charge is not an oxidation state: in a salt it's usually smaller, and in an alloy it also counts how the atoms share the space.", "Our own script averages the atoms' charges, and gives any maximum of the density on a bond between two like atoms of a non-metal or metalloid to those atoms.", "The remaining notes are on the crystal's structure and ground state.", "The gap in r²SCAN+rVV10 is typically 20 to 30% too narrow, by our tests."], "values": {"mean_charges_e": {"C": -0.22, "H": 0.44, "P": 3.68, "O": -1.5, "N": -1.35, "S": 0.39}, "charges_of_unlike_sites_e": {"C1": 0.45, "C2": -0.21, "C3": -1.32, "C4": 0.2, "H1": 0.67, "H2": 0.19, "H3": 0.57, "H4": 0.18, "H5": 0.14, "H6": 0.68, "H7": 0.67, "O1": -1.53, "O2": -1.47, "O3": -1.52, "O4": -1.48, "O5": -1.49, "O6": -1.52, "S1": 0.31, "S2": 0.47}, "mean_basin_volumes_Å3": {"C": 10.3, "H": 3.0, "P": 3.4, "O": 17.4, "N": 12.5, "S": 22.8}}, "structure": {"cell": {"a": 7.29, "b": 7.718, "c": 8.952, "alpha": 68.11, "beta": 85.3, "gamma": 82.59}, "sites": [["C", "2i", 0.1895, 0.0154, 0.3771], ["C", "2i", 0.2431, 0.8588, 0.5038], ["C", "2i", 0.2614, 0.252, 0.8128], ["C", "2i", 0.2633, 0.1497, 0.5481], ["H", "2i", 0.0167, 0.6691, 0.9051], ["H", "2i", 0.1382, 0.0241, 0.2646], ["H", "2i", 0.1408, 0.3063, 0.3252], ["H", "2i", 0.2404, 0.7147, 0.5165], ["H", "2i", 0.2752, 0.0982, 0.8639], ["H", "2i", 0.2654, 0.7834, 0.1605], ["H", "2i", 0.4279, 0.3721, 0.1237], ["P", "2i", 0.0223, 0.3396, 0.8475], ["P", "2i", 0.4463, 0.3215, 0.896], ["O", "2i", 0.0136, 0.5509, 0.7964], ["O", "2i", 0.0208, 0.7546, 0.9666], ["O", "2i", 0.0973, 0.7326, 0.2408], ["O", "2i", 0.3702, 0.297, 0.0694], ["O", "2i", 0.3892, 0.8299, 0.0945], ["O", "2i", 0.4881, 0.518, 0.7956], ["N", "2i", 0.2006, 0.1766, 0.405], ["S", "2i", 0.3109, 0.3357, 0.5955], ["S", "2i", 0.3123, 0.9154, 0.6573]], "relaxed_in": "r²SCAN+rVV10", "starting_structure": "a measured one from the Crystallography Open Database"}, "ground_state": {"method": "r²SCAN+rVV10", "program": "our DFT code", "energy_above_hull_meV_per_atom": 165, "magnetic_order": "none"}, "run_times": {"this_property": ["Our DFT code, r²SCAN+rVV10 single point with Bader charges (44 atoms, 100 k-points): 35 s on 16 vCPUs (AMD EPYC)."]}}